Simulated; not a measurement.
{"series": "on several surfaces: Zr(NMe₂)₄ binds at X–H and loses NMe₂ as HNMe₂", "what_changes": "the surface", "about": "These values are gathered from the members' own records, and the series may have further members that aren't given here. A pair of members is compared in the methods that have both. The methods disagree on it if two put it in opposite orders, each by more than any stated margin, and it's otherwise too close to tell if one is within that margin. Signs are counted likewise. A percentage is null where the mean size is within the margin. Agreement between methods doesn't show that they're right.", "quantities": [{"quantity": "the barrier from the lowest earlier minimum on the surface to the saddle, in eV", "methods_and_checks": [{"for": ["Si(100)-(2×1), with one NH₂ and one H on each dimer, and every NH₂ on the same side of the row", "Si(100)-(2×1), with one OH and one H on each dimer, and every OH on the same side of the row", "amorphous SiO₂ with 4.1 OH per nm²"], "about": "Plane-wave PAW DFT on slabs in VASP 6.6.1, with no zero-point terms. A learned potential proposed the structures, r²SCAN+rVV10 converged them, and any other method is a single point on those. This sort of step missed our check against measurements. Against 4 measured apparent activation energies, of silanes with silica's OH and of water with Al–CH₃, with zero-point terms added, r²SCAN+rVV10 was off by 0.27 eV on average (31% of their mean size), and too low in 2. On the same structures the error was 0.26 eV (30%) in HSE06-D3(BJ), 0.28 eV (33%) in rev-vdW-DF2, 0.48 eV (56%) in RPBE. Of 5 differences over 0.3 eV between those cases, r²SCAN+rVV10 had the right sign in 3, and was off by 0.45 eV (55%) on average. One reference was measured in supercritical CO₂, and one is our slope through two measured rates. No barrier of a metal precursor, or on a nitride, was checked. As a rough test of energies, one molecule's ligand exchanges in r²SCAN+rVV10 released this share of a whole cycle's measured heat, which includes the film's condensation: 72% for Al₂O₃. These checks, and any counts of repeated searches, are from calculations in our DFT code, another code. On our DFT code's structures for 81 cases, VASP's barriers and energies differed from that code's by a mean 0.016 eV in r²SCAN+rVV10 (1.4% of their mean size), by 0.009 eV or less in HSE06-D3(BJ) and RPBE (under 1%), and by 0.031 eV in rev-vdW-DF2 (3%). In the 38 quickest of 64 cases that were repeated whole, r²SCAN+rVV10's values differed by a median 0.013 eV (1%). But three of those searches ended with another path or site, and had values up to fourfold, or 1.5 eV, apart. RPBE has no dispersion term, so can put a state that dispersion binds, as it does a large adsorbed molecule, far too high. The methods' agreement is therefore also counted without it. A value “on a cluster” is a hybrid's on the slab, corrected to the named method on a cluster that is cut from it, and so isn't independent of that hybrid's."}, {"for": ["Si(111), with one H on each top Si atom"], "about": "Plane-wave PAW DFT on slabs in VASP 6.6.1, with no zero-point terms. A learned potential proposed the structures, r²SCAN+rVV10 converged them, and any other method is a single point on those. This sort of step hasn't been checked against measurements. Where 17 of our saddles' energies from the gas were set against experiments, mostly for small molecules on silicon and metals, r²SCAN+rVV10 was off by 0.38 eV on average (70% of their mean size), and too low in 16. On the same structures the error was 0.30 eV (55%) in rev-vdW-DF2, 0.28 eV (51%) in RPBE. These checks, and any counts of repeated searches, are from calculations in our DFT code, another code. On our DFT code's structures for 81 cases, VASP's barriers and energies differed from that code's by a mean 0.016 eV in r²SCAN+rVV10 (1.4% of their mean size), by 0.009 eV or less in HSE06-D3(BJ) and RPBE (under 1%), and by 0.031 eV in rev-vdW-DF2 (3%). In the 38 quickest of 64 cases that were repeated whole, r²SCAN+rVV10's values differed by a median 0.013 eV (1%). But three of those searches ended with another path or site, and had values up to fourfold, or 1.5 eV, apart. RPBE has no dispersion term, so can put a state that dispersion binds, as it does a large adsorbed molecule, far too high. The methods' agreement is therefore also counted without it. A value “on a cluster” is a hybrid's on the slab, corrected to the named method on a cluster that is cut from it, and so isn't independent of that hybrid's."}, {"for": ["amorphous InGaZnO₄ with 6.9 OH per nm²", "hydroxylated monoclinic HfO₂(001), with 7.6 bridging OH per nm²"], "about": "Plane-wave PAW DFT on slabs in VASP 6.6.1, with no zero-point terms. A learned potential proposed the structures, r²SCAN+rVV10 converged them, and any other method is a single point on those. This sort of step missed our check against measurements. Against 4 measured apparent activation energies, of silanes with silica's OH and of water with Al–CH₃, with zero-point terms added, r²SCAN+rVV10 was off by 0.27 eV on average (31% of their mean size), and too low in 2. On the same structures the error was 0.26 eV (30%) in HSE06-D3(BJ), 0.28 eV (33%) in rev-vdW-DF2, 0.48 eV (56%) in RPBE. Of 5 differences over 0.3 eV between those cases, r²SCAN+rVV10 had the right sign in 3, and was off by 0.45 eV (55%) on average. One reference was measured in supercritical CO₂, and one is our slope through two measured rates. No barrier of a metal precursor, or on a nitride, was checked. As a rough test of energies, one molecule's ligand exchanges in r²SCAN+rVV10 released this share of a whole cycle's measured heat, which includes the film's condensation: 72% for Al₂O₃. These checks, and any counts of repeated searches, are from calculations in our DFT code, another code. On our DFT code's structures for 81 cases, VASP's barriers and energies differed from that code's by a mean 0.016 eV in r²SCAN+rVV10 (1.4% of their mean size), by 0.009 eV or less in HSE06-D3(BJ) and RPBE (under 1%), and by 0.031 eV in rev-vdW-DF2 (3%). In the 38 quickest of 64 cases that were repeated whole, r²SCAN+rVV10's values differed by a median 0.013 eV (1%). But three of those searches ended with another path or site, and had values up to fourfold, or 1.5 eV, apart. RPBE has no dispersion term, so can put a state that dispersion binds, as it does a large adsorbed molecule, far too high. The methods' agreement is therefore also counted without it."}], "members": [{"member": "Si(100)-(2×1), with one NH₂ and one H on each dimer, and every NH₂ on the same side of the row", "r²SCAN+rVV10": 0.42, "HSE06-D3(BJ)": 0.45, "rev-vdW-DF2": 0.42, "RPBE": 0.55, "ωB97M-V on a cluster": 0.56}, {"member": "Si(100)-(2×1), with one OH and one H on each dimer, and every OH on the same side of the row", "note": "A path with no barrier was found."}, {"member": "Si(111), with one H on each top Si atom", "note": "Its own record lists a doubt.", "r²SCAN+rVV10": 0.54, "HSE06-D3(BJ)": 0.56, "rev-vdW-DF2": 0.51, "RPBE": 0.7, "ωB97M-V on a cluster": 0.8}, {"member": "amorphous InGaZnO₄ with 6.9 OH per nm²", "note": "A path with no barrier was found."}, {"member": "amorphous SiO₂ with 4.1 OH per nm²", "note": "Only a later part of the step has a saddle."}, {"member": "hydroxylated monoclinic HfO₂(001), with 7.6 bridging OH per nm²", "note": "A path with no barrier was found."}], "agreement": {"margin": 0.03, "all methods but RPBE and ωB97M-V on a cluster": {"on_each_member's_sign": {"agree": 2, "disagree": 0}, "on_each_pair's_order": {"agree": 1, "disagree": 0}}, "all methods": {"on_each_member's_sign": {"agree": 2, "disagree": 0}, "on_each_pair's_order": {"agree": 1, "disagree": 0}}, "HSE06-D3(BJ) against r²SCAN+rVV10": {"on_each_member's_sign": {"agree": 2, "disagree": 0}, "on_each_pair's_order": {"agree": 1, "disagree": 0}, "mean_difference": 0.025, "mean_absolute_difference_as_percent_of_the_mean_size": 5.2, "mean_absolute_difference_in_changes_between_members_as_percent_of_their_mean_size": 8.3}, "rev-vdW-DF2 against r²SCAN+rVV10": {"on_each_member's_sign": {"agree": 2, "disagree": 0}, "on_each_pair's_order": {"agree": 1, "disagree": 0}, "mean_difference": -0.015, "mean_absolute_difference_as_percent_of_the_mean_size": 3.1, "mean_absolute_difference_in_changes_between_members_as_percent_of_their_mean_size": 25.0}, "RPBE against r²SCAN+rVV10": {"on_each_member's_sign": {"agree": 2, "disagree": 0}, "on_each_pair's_order": {"agree": 1, "disagree": 0}, "mean_difference": 0.145, "mean_absolute_difference_as_percent_of_the_mean_size": 30.2, "mean_absolute_difference_in_changes_between_members_as_percent_of_their_mean_size": 25.0}, "ωB97M-V on a cluster against r²SCAN+rVV10": {"on_each_member's_sign": {"agree": 2, "disagree": 0}, "on_each_pair's_order": {"agree": 1, "disagree": 0}, "mean_difference": 0.2, "mean_absolute_difference_as_percent_of_the_mean_size": 41.7, "mean_absolute_difference_in_changes_between_members_as_percent_of_their_mean_size": 100.0}}}, {"quantity": "the largest rise on the whole way from the reactants to the products, any desorption included, in eV", "methods_and_checks": [{"for": ["Si(100)-(2×1), with one NH₂ and one H on each dimer, and every NH₂ on the same side of the row", "Si(100)-(2×1), with one OH and one H on each dimer, and every OH on the same side of the row", "amorphous SiO₂ with 4.1 OH per nm²"], "about": "Plane-wave PAW DFT on slabs in VASP 6.6.1, with no zero-point terms. A learned potential proposed the structures, r²SCAN+rVV10 converged them, and any other method is a single point on those. This sort of step missed our check against measurements. Against 4 measured apparent activation energies, of silanes with silica's OH and of water with Al–CH₃, with zero-point terms added, r²SCAN+rVV10 was off by 0.27 eV on average (31% of their mean size), and too low in 2. On the same structures the error was 0.26 eV (30%) in HSE06-D3(BJ), 0.28 eV (33%) in rev-vdW-DF2, 0.48 eV (56%) in RPBE. Of 5 differences over 0.3 eV between those cases, r²SCAN+rVV10 had the right sign in 3, and was off by 0.45 eV (55%) on average. One reference was measured in supercritical CO₂, and one is our slope through two measured rates. No barrier of a metal precursor, or on a nitride, was checked. As a rough test of energies, one molecule's ligand exchanges in r²SCAN+rVV10 released this share of a whole cycle's measured heat, which includes the film's condensation: 72% for Al₂O₃. These checks, and any counts of repeated searches, are from calculations in our DFT code, another code. On our DFT code's structures for 81 cases, VASP's barriers and energies differed from that code's by a mean 0.016 eV in r²SCAN+rVV10 (1.4% of their mean size), by 0.009 eV or less in HSE06-D3(BJ) and RPBE (under 1%), and by 0.031 eV in rev-vdW-DF2 (3%). In the 38 quickest of 64 cases that were repeated whole, r²SCAN+rVV10's values differed by a median 0.013 eV (1%). But three of those searches ended with another path or site, and had values up to fourfold, or 1.5 eV, apart. RPBE has no dispersion term, so can put a state that dispersion binds, as it does a large adsorbed molecule, far too high. The methods' agreement is therefore also counted without it. A value “on a cluster” is a hybrid's on the slab, corrected to the named method on a cluster that is cut from it, and so isn't independent of that hybrid's."}, {"for": ["Si(111), with one H on each top Si atom"], "about": "Plane-wave PAW DFT on slabs in VASP 6.6.1, with no zero-point terms. A learned potential proposed the structures, r²SCAN+rVV10 converged them, and any other method is a single point on those. This sort of step hasn't been checked against measurements. Where 17 of our saddles' energies from the gas were set against experiments, mostly for small molecules on silicon and metals, r²SCAN+rVV10 was off by 0.38 eV on average (70% of their mean size), and too low in 16. On the same structures the error was 0.30 eV (55%) in rev-vdW-DF2, 0.28 eV (51%) in RPBE. These checks, and any counts of repeated searches, are from calculations in our DFT code, another code. On our DFT code's structures for 81 cases, VASP's barriers and energies differed from that code's by a mean 0.016 eV in r²SCAN+rVV10 (1.4% of their mean size), by 0.009 eV or less in HSE06-D3(BJ) and RPBE (under 1%), and by 0.031 eV in rev-vdW-DF2 (3%). In the 38 quickest of 64 cases that were repeated whole, r²SCAN+rVV10's values differed by a median 0.013 eV (1%). But three of those searches ended with another path or site, and had values up to fourfold, or 1.5 eV, apart. RPBE has no dispersion term, so can put a state that dispersion binds, as it does a large adsorbed molecule, far too high. The methods' agreement is therefore also counted without it. A value “on a cluster” is a hybrid's on the slab, corrected to the named method on a cluster that is cut from it, and so isn't independent of that hybrid's."}, {"for": ["amorphous InGaZnO₄ with 6.9 OH per nm²", "hydroxylated monoclinic HfO₂(001), with 7.6 bridging OH per nm²"], "about": "Plane-wave PAW DFT on slabs in VASP 6.6.1, with no zero-point terms. A learned potential proposed the structures, r²SCAN+rVV10 converged them, and any other method is a single point on those. This sort of step missed our check against measurements. Against 4 measured apparent activation energies, of silanes with silica's OH and of water with Al–CH₃, with zero-point terms added, r²SCAN+rVV10 was off by 0.27 eV on average (31% of their mean size), and too low in 2. On the same structures the error was 0.26 eV (30%) in HSE06-D3(BJ), 0.28 eV (33%) in rev-vdW-DF2, 0.48 eV (56%) in RPBE. Of 5 differences over 0.3 eV between those cases, r²SCAN+rVV10 had the right sign in 3, and was off by 0.45 eV (55%) on average. One reference was measured in supercritical CO₂, and one is our slope through two measured rates. No barrier of a metal precursor, or on a nitride, was checked. As a rough test of energies, one molecule's ligand exchanges in r²SCAN+rVV10 released this share of a whole cycle's measured heat, which includes the film's condensation: 72% for Al₂O₃. These checks, and any counts of repeated searches, are from calculations in our DFT code, another code. On our DFT code's structures for 81 cases, VASP's barriers and energies differed from that code's by a mean 0.016 eV in r²SCAN+rVV10 (1.4% of their mean size), by 0.009 eV or less in HSE06-D3(BJ) and RPBE (under 1%), and by 0.031 eV in rev-vdW-DF2 (3%). In the 38 quickest of 64 cases that were repeated whole, r²SCAN+rVV10's values differed by a median 0.013 eV (1%). But three of those searches ended with another path or site, and had values up to fourfold, or 1.5 eV, apart. RPBE has no dispersion term, so can put a state that dispersion binds, as it does a large adsorbed molecule, far too high. The methods' agreement is therefore also counted without it."}], "members": [{"member": "Si(100)-(2×1), with one NH₂ and one H on each dimer, and every NH₂ on the same side of the row", "r²SCAN+rVV10": 0.71, "HSE06-D3(BJ)": 0.57, "rev-vdW-DF2": 0.61, "RPBE": 1.26, "ωB97M-V on a cluster": 0.7}, {"member": "Si(100)-(2×1), with one OH and one H on each dimer, and every OH on the same side of the row", "note": "A path with no barrier was found. The rise from the adsorbed complex is unknown."}, {"member": "Si(111), with one H on each top Si atom", "note": "Its own record lists a doubt.", "r²SCAN+rVV10": 0.54, "HSE06-D3(BJ)": 0.56, "rev-vdW-DF2": 0.51, "RPBE": 1.23, "ωB97M-V on a cluster": 0.8}, {"member": "amorphous InGaZnO₄ with 6.9 OH per nm²", "note": "A path with no barrier was found. The rise from the adsorbed complex is unknown."}, {"member": "amorphous SiO₂ with 4.1 OH per nm²", "note": "Only a later part of the step has a saddle."}, {"member": "hydroxylated monoclinic HfO₂(001), with 7.6 bridging OH per nm²", "note": "A path with no barrier was found. The rise from the adsorbed complex is unknown."}], "agreement": {"margin": 0.03, "all methods but RPBE and ωB97M-V on a cluster": {"on_each_member's_sign": {"agree": 2, "disagree": 0}, "on_each_pair's_order": {"agree": 0, "disagree": 0, "too_close_to_tell": 1}}, "all methods": {"on_each_member's_sign": {"agree": 2, "disagree": 0}, "on_each_pair's_order": {"agree": 0, "disagree": 1}}, "HSE06-D3(BJ) against r²SCAN+rVV10": {"on_each_member's_sign": {"agree": 2, "disagree": 0}, "on_each_pair's_order": {"agree": 0, "disagree": 0, "too_close_to_tell": 1}, "mean_difference": -0.06, "mean_absolute_difference_as_percent_of_the_mean_size": 12.8, "mean_absolute_difference_in_changes_between_members_as_percent_of_their_mean_size": 94.1}, "rev-vdW-DF2 against r²SCAN+rVV10": {"on_each_member's_sign": {"agree": 2, "disagree": 0}, "on_each_pair's_order": {"agree": 1, "disagree": 0}, "mean_difference": -0.065, "mean_absolute_difference_as_percent_of_the_mean_size": 10.4, "mean_absolute_difference_in_changes_between_members_as_percent_of_their_mean_size": 41.2}, "RPBE against r²SCAN+rVV10": {"on_each_member's_sign": {"agree": 2, "disagree": 0}, "on_each_pair's_order": {"agree": 0, "disagree": 0, "too_close_to_tell": 1}, "mean_difference": 0.62, "mean_absolute_difference_as_percent_of_the_mean_size": 99.2, "mean_absolute_difference_in_changes_between_members_as_percent_of_their_mean_size": 82.4}, "ωB97M-V on a cluster against r²SCAN+rVV10": {"on_each_member's_sign": {"agree": 2, "disagree": 0}, "on_each_pair's_order": {"agree": 0, "disagree": 1}, "mean_difference": 0.125, "mean_absolute_difference_as_percent_of_the_mean_size": 21.6, "mean_absolute_difference_in_changes_between_members_as_percent_of_their_mean_size": 158.8}}}, {"quantity": "the saddle's energy from the gas, in eV", "methods_and_checks": [{"for": ["Si(100)-(2×1), with one NH₂ and one H on each dimer, and every NH₂ on the same side of the row", "Si(100)-(2×1), with one OH and one H on each dimer, and every OH on the same side of the row", "amorphous SiO₂ with 4.1 OH per nm²"], "about": "Plane-wave PAW DFT on slabs in VASP 6.6.1, with no zero-point terms. A learned potential proposed the structures, r²SCAN+rVV10 converged them, and any other method is a single point on those. This sort of step missed our check against measurements. Against 4 measured apparent activation energies, of silanes with silica's OH and of water with Al–CH₃, with zero-point terms added, r²SCAN+rVV10 was off by 0.27 eV on average (31% of their mean size), and too low in 2. On the same structures the error was 0.26 eV (30%) in HSE06-D3(BJ), 0.28 eV (33%) in rev-vdW-DF2, 0.48 eV (56%) in RPBE. Of 5 differences over 0.3 eV between those cases, r²SCAN+rVV10 had the right sign in 3, and was off by 0.45 eV (55%) on average. One reference was measured in supercritical CO₂, and one is our slope through two measured rates. No barrier of a metal precursor, or on a nitride, was checked. As a rough test of energies, one molecule's ligand exchanges in r²SCAN+rVV10 released this share of a whole cycle's measured heat, which includes the film's condensation: 72% for Al₂O₃. These checks, and any counts of repeated searches, are from calculations in our DFT code, another code. On our DFT code's structures for 81 cases, VASP's barriers and energies differed from that code's by a mean 0.016 eV in r²SCAN+rVV10 (1.4% of their mean size), by 0.009 eV or less in HSE06-D3(BJ) and RPBE (under 1%), and by 0.031 eV in rev-vdW-DF2 (3%). In the 38 quickest of 64 cases that were repeated whole, r²SCAN+rVV10's values differed by a median 0.013 eV (1%). But three of those searches ended with another path or site, and had values up to fourfold, or 1.5 eV, apart. RPBE has no dispersion term, so can put a state that dispersion binds, as it does a large adsorbed molecule, far too high. The methods' agreement is therefore also counted without it. A value “on a cluster” is a hybrid's on the slab, corrected to the named method on a cluster that is cut from it, and so isn't independent of that hybrid's."}, {"for": ["Si(111), with one H on each top Si atom"], "about": "Plane-wave PAW DFT on slabs in VASP 6.6.1, with no zero-point terms. A learned potential proposed the structures, r²SCAN+rVV10 converged them, and any other method is a single point on those. This sort of step hasn't been checked against measurements. Where 17 of our saddles' energies from the gas were set against experiments, mostly for small molecules on silicon and metals, r²SCAN+rVV10 was off by 0.38 eV on average (70% of their mean size), and too low in 16. On the same structures the error was 0.30 eV (55%) in rev-vdW-DF2, 0.28 eV (51%) in RPBE. These checks, and any counts of repeated searches, are from calculations in our DFT code, another code. On our DFT code's structures for 81 cases, VASP's barriers and energies differed from that code's by a mean 0.016 eV in r²SCAN+rVV10 (1.4% of their mean size), by 0.009 eV or less in HSE06-D3(BJ) and RPBE (under 1%), and by 0.031 eV in rev-vdW-DF2 (3%). In the 38 quickest of 64 cases that were repeated whole, r²SCAN+rVV10's values differed by a median 0.013 eV (1%). But three of those searches ended with another path or site, and had values up to fourfold, or 1.5 eV, apart. RPBE has no dispersion term, so can put a state that dispersion binds, as it does a large adsorbed molecule, far too high. The methods' agreement is therefore also counted without it. A value “on a cluster” is a hybrid's on the slab, corrected to the named method on a cluster that is cut from it, and so isn't independent of that hybrid's."}, {"for": ["amorphous InGaZnO₄ with 6.9 OH per nm²", "hydroxylated monoclinic HfO₂(001), with 7.6 bridging OH per nm²"], "about": "Plane-wave PAW DFT on slabs in VASP 6.6.1, with no zero-point terms. A learned potential proposed the structures, r²SCAN+rVV10 converged them, and any other method is a single point on those. This sort of step missed our check against measurements. Against 4 measured apparent activation energies, of silanes with silica's OH and of water with Al–CH₃, with zero-point terms added, r²SCAN+rVV10 was off by 0.27 eV on average (31% of their mean size), and too low in 2. On the same structures the error was 0.26 eV (30%) in HSE06-D3(BJ), 0.28 eV (33%) in rev-vdW-DF2, 0.48 eV (56%) in RPBE. Of 5 differences over 0.3 eV between those cases, r²SCAN+rVV10 had the right sign in 3, and was off by 0.45 eV (55%) on average. One reference was measured in supercritical CO₂, and one is our slope through two measured rates. No barrier of a metal precursor, or on a nitride, was checked. As a rough test of energies, one molecule's ligand exchanges in r²SCAN+rVV10 released this share of a whole cycle's measured heat, which includes the film's condensation: 72% for Al₂O₃. These checks, and any counts of repeated searches, are from calculations in our DFT code, another code. On our DFT code's structures for 81 cases, VASP's barriers and energies differed from that code's by a mean 0.016 eV in r²SCAN+rVV10 (1.4% of their mean size), by 0.009 eV or less in HSE06-D3(BJ) and RPBE (under 1%), and by 0.031 eV in rev-vdW-DF2 (3%). In the 38 quickest of 64 cases that were repeated whole, r²SCAN+rVV10's values differed by a median 0.013 eV (1%). But three of those searches ended with another path or site, and had values up to fourfold, or 1.5 eV, apart. RPBE has no dispersion term, so can put a state that dispersion binds, as it does a large adsorbed molecule, far too high. The methods' agreement is therefore also counted without it."}], "members": [{"member": "Si(100)-(2×1), with one NH₂ and one H on each dimer, and every NH₂ on the same side of the row", "r²SCAN+rVV10": -0.58, "HSE06-D3(BJ)": -0.59, "rev-vdW-DF2": -0.51, "RPBE": 1.26, "ωB97M-V on a cluster": -0.52}, {"member": "Si(100)-(2×1), with one OH and one H on each dimer, and every OH on the same side of the row", "note": "A path with no barrier was found."}, {"member": "Si(111), with one H on each top Si atom", "note": "Its own record lists a doubt.", "r²SCAN+rVV10": -0.08, "HSE06-D3(BJ)": -0.23, "rev-vdW-DF2": -0.13, "RPBE": 1.23, "ωB97M-V on a cluster": 0.06}, {"member": "amorphous InGaZnO₄ with 6.9 OH per nm²", "note": "A path with no barrier was found."}, {"member": "amorphous SiO₂ with 4.1 OH per nm²", "note": "Only a later part of the step has a saddle."}, {"member": "hydroxylated monoclinic HfO₂(001), with 7.6 bridging OH per nm²", "note": "A path with no barrier was found."}], "agreement": {"margin": 0.03, "all methods but RPBE and ωB97M-V on a cluster": {"on_each_member's_sign": {"agree": 2, "disagree": 0}, "on_each_pair's_order": {"agree": 1, "disagree": 0}}, "all methods": {"on_each_member's_sign": {"agree": 0, "disagree": 2}, "on_each_pair's_order": {"agree": 0, "disagree": 0, "too_close_to_tell": 1}}, "HSE06-D3(BJ) against r²SCAN+rVV10": {"on_each_member's_sign": {"agree": 2, "disagree": 0}, "on_each_pair's_order": {"agree": 1, "disagree": 0}, "mean_difference": -0.08, "mean_absolute_difference_as_percent_of_the_mean_size": 24.2, "mean_absolute_difference_in_changes_between_members_as_percent_of_their_mean_size": 28.0}, "rev-vdW-DF2 against r²SCAN+rVV10": {"on_each_member's_sign": {"agree": 2, "disagree": 0}, "on_each_pair's_order": {"agree": 1, "disagree": 0}, "mean_difference": 0.01, "mean_absolute_difference_as_percent_of_the_mean_size": 18.2, "mean_absolute_difference_in_changes_between_members_as_percent_of_their_mean_size": 24.0}, "RPBE against r²SCAN+rVV10": {"on_each_member's_sign": {"agree": 0, "disagree": 2}, "on_each_pair's_order": {"agree": 0, "disagree": 0, "too_close_to_tell": 1}, "mean_difference": 1.57, "mean_absolute_difference_as_percent_of_the_mean_size": 477.3, "mean_absolute_difference_in_changes_between_members_as_percent_of_their_mean_size": 106.0}, "ωB97M-V on a cluster against r²SCAN+rVV10": {"on_each_member's_sign": {"agree": 1, "disagree": 1}, "on_each_pair's_order": {"agree": 1, "disagree": 0}, "mean_difference": 0.1, "mean_absolute_difference_as_percent_of_the_mean_size": 30.3, "mean_absolute_difference_in_changes_between_members_as_percent_of_their_mean_size": 16.0}}}, {"quantity": "the adsorption energy, in eV", "methods_and_checks": [{"for": ["Si(100)-(2×1), with one NH₂ and one H on each dimer, and every NH₂ on the same side of the row", "Si(100)-(2×1), with one OH and one H on each dimer, and every OH on the same side of the row", "amorphous SiO₂ with 4.1 OH per nm²"], "about": "Plane-wave PAW DFT on slabs in VASP 6.6.1, with no zero-point terms. A learned potential proposed the structures, r²SCAN+rVV10 converged them, and any other method is a single point on those. This sort of step missed our check against measurements. Against 4 measured apparent activation energies, of silanes with silica's OH and of water with Al–CH₃, with zero-point terms added, r²SCAN+rVV10 was off by 0.27 eV on average (31% of their mean size), and too low in 2. On the same structures the error was 0.26 eV (30%) in HSE06-D3(BJ), 0.28 eV (33%) in rev-vdW-DF2, 0.48 eV (56%) in RPBE. Of 5 differences over 0.3 eV between those cases, r²SCAN+rVV10 had the right sign in 3, and was off by 0.45 eV (55%) on average. One reference was measured in supercritical CO₂, and one is our slope through two measured rates. No barrier of a metal precursor, or on a nitride, was checked. As a rough test of energies, one molecule's ligand exchanges in r²SCAN+rVV10 released this share of a whole cycle's measured heat, which includes the film's condensation: 72% for Al₂O₃. These checks, and any counts of repeated searches, are from calculations in our DFT code, another code. On our DFT code's structures for 81 cases, VASP's barriers and energies differed from that code's by a mean 0.016 eV in r²SCAN+rVV10 (1.4% of their mean size), by 0.009 eV or less in HSE06-D3(BJ) and RPBE (under 1%), and by 0.031 eV in rev-vdW-DF2 (3%). In the 38 quickest of 64 cases that were repeated whole, r²SCAN+rVV10's values differed by a median 0.013 eV (1%). But three of those searches ended with another path or site, and had values up to fourfold, or 1.5 eV, apart. RPBE has no dispersion term, so can put a state that dispersion binds, as it does a large adsorbed molecule, far too high. The methods' agreement is therefore also counted without it. A value “on a cluster” is a hybrid's on the slab, corrected to the named method on a cluster that is cut from it, and so isn't independent of that hybrid's."}, {"for": ["Si(111), with one H on each top Si atom"], "about": "Plane-wave PAW DFT on slabs in VASP 6.6.1, with no zero-point terms. A learned potential proposed the structures, r²SCAN+rVV10 converged them, and any other method is a single point on those. This sort of step hasn't been checked against measurements. Where 17 of our saddles' energies from the gas were set against experiments, mostly for small molecules on silicon and metals, r²SCAN+rVV10 was off by 0.38 eV on average (70% of their mean size), and too low in 16. On the same structures the error was 0.30 eV (55%) in rev-vdW-DF2, 0.28 eV (51%) in RPBE. These checks, and any counts of repeated searches, are from calculations in our DFT code, another code. On our DFT code's structures for 81 cases, VASP's barriers and energies differed from that code's by a mean 0.016 eV in r²SCAN+rVV10 (1.4% of their mean size), by 0.009 eV or less in HSE06-D3(BJ) and RPBE (under 1%), and by 0.031 eV in rev-vdW-DF2 (3%). In the 38 quickest of 64 cases that were repeated whole, r²SCAN+rVV10's values differed by a median 0.013 eV (1%). But three of those searches ended with another path or site, and had values up to fourfold, or 1.5 eV, apart. RPBE has no dispersion term, so can put a state that dispersion binds, as it does a large adsorbed molecule, far too high. The methods' agreement is therefore also counted without it. A value “on a cluster” is a hybrid's on the slab, corrected to the named method on a cluster that is cut from it, and so isn't independent of that hybrid's."}, {"for": ["amorphous InGaZnO₄ with 6.9 OH per nm²", "hydroxylated monoclinic HfO₂(001), with 7.6 bridging OH per nm²"], "about": "Plane-wave PAW DFT on slabs in VASP 6.6.1, with no zero-point terms. A learned potential proposed the structures, r²SCAN+rVV10 converged them, and any other method is a single point on those. This sort of step missed our check against measurements. Against 4 measured apparent activation energies, of silanes with silica's OH and of water with Al–CH₃, with zero-point terms added, r²SCAN+rVV10 was off by 0.27 eV on average (31% of their mean size), and too low in 2. On the same structures the error was 0.26 eV (30%) in HSE06-D3(BJ), 0.28 eV (33%) in rev-vdW-DF2, 0.48 eV (56%) in RPBE. Of 5 differences over 0.3 eV between those cases, r²SCAN+rVV10 had the right sign in 3, and was off by 0.45 eV (55%) on average. One reference was measured in supercritical CO₂, and one is our slope through two measured rates. No barrier of a metal precursor, or on a nitride, was checked. As a rough test of energies, one molecule's ligand exchanges in r²SCAN+rVV10 released this share of a whole cycle's measured heat, which includes the film's condensation: 72% for Al₂O₃. These checks, and any counts of repeated searches, are from calculations in our DFT code, another code. On our DFT code's structures for 81 cases, VASP's barriers and energies differed from that code's by a mean 0.016 eV in r²SCAN+rVV10 (1.4% of their mean size), by 0.009 eV or less in HSE06-D3(BJ) and RPBE (under 1%), and by 0.031 eV in rev-vdW-DF2 (3%). In the 38 quickest of 64 cases that were repeated whole, r²SCAN+rVV10's values differed by a median 0.013 eV (1%). But three of those searches ended with another path or site, and had values up to fourfold, or 1.5 eV, apart. RPBE has no dispersion term, so can put a state that dispersion binds, as it does a large adsorbed molecule, far too high. The methods' agreement is therefore also counted without it."}], "members": [{"member": "Si(100)-(2×1), with one NH₂ and one H on each dimer, and every NH₂ on the same side of the row", "r²SCAN+rVV10": -0.99, "HSE06-D3(BJ)": -1.04, "rev-vdW-DF2": -0.93, "RPBE": 0.7, "ωB97M-V on a cluster": -1.07}, {"member": "Si(100)-(2×1), with one OH and one H on each dimer, and every OH on the same side of the row", "note": "Its own record lists a doubt.", "r²SCAN+rVV10": -1.36, "HSE06-D3(BJ)": -1.35, "rev-vdW-DF2": -1.26, "RPBE": 0.57, "ωB97M-V on a cluster": -1.33}, {"member": "Si(111), with one H on each top Si atom", "note": "Its own record lists a doubt.", "r²SCAN+rVV10": -0.62, "HSE06-D3(BJ)": -0.79, "rev-vdW-DF2": -0.65, "RPBE": 0.53, "ωB97M-V on a cluster": -0.74}, {"member": "amorphous InGaZnO₄ with 6.9 OH per nm²", "note": "Its own record lists a doubt. Its largest rise ends at a product far above its lowest. It lies at whichever site of one amorphous patch its own search chose, so a difference from another member can be that of their sites.", "r²SCAN+rVV10": -2.82, "HSE06-D3(BJ)": -2.71, "rev-vdW-DF2": -2.42, "RPBE": 0.19}, {"member": "amorphous SiO₂ with 4.1 OH per nm²", "note": "Its own record lists a doubt. Its path starts with one bond already parted, for which no saddle was located. Its barrier is out of a deeper well, in which a bond has already changed. It lies at whichever site of one amorphous patch its own search chose, so a difference from another member can be that of their sites.", "r²SCAN+rVV10": -1.42, "HSE06-D3(BJ)": -1.44, "rev-vdW-DF2": -1.32, "RPBE": 0.02}, {"member": "hydroxylated monoclinic HfO₂(001), with 7.6 bridging OH per nm²", "note": "Its own record lists a doubt.", "HSE06-D3(BJ)": -2.6, "rev-vdW-DF2": -1.94, "RPBE": 1.54}]}, {"quantity": "the reaction energy, in eV"}]}